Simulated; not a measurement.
{"formula": "Ba2PbO4", "space_group": "I4/mmm", "property": "lattice thermal conductivity", "of": {"temperature_K": 300}, "method": {"name": "harmonic phonons by finite displacements in r²SCAN", "program": "Our DFT code for the forces and phonopy 4.13 for the interpolation, with our own scripts for the force constants and sums", "known_error": "In our tests of r²SCAN, 11 of 136 crystals with a measured structure had an imaginary mode, and in 7 crystals whose lowest mode was at 20i to 73i cm⁻¹, VASP's lay within 9 cm⁻¹ of it."}, "notes": ["Wavevectors q are in the reciprocal axes of the conventional cell.", "The vibrations are calculated without spin–orbit coupling, which can shift them with such heavy atoms.", "The remaining notes are on the crystal's structure and ground state.", "The gap in r²SCAN is typically 20 to 30% too narrow, by our tests."], "caution": "The crystal's structure or ground state is in some doubt; see the notes after the results.", "structure": {"cell": {"a": 4.328, "c": 13.273}, "sites": [["Ba", "4e", 0, 0, 0.3555], ["Pb", "2a", 0, 0, 0], ["O", "4c", 0, 0.5, 0], ["O", "4e", 0, 0, 0.1625]], "relaxed_in": "r²SCAN", "starting_structure": "a measured one from the Crystallography Open Database"}, "values": {"conductivity_W_per_m_K": null}, "ground_state": {"method": "r²SCAN", "program": "our DFT code", "energy_above_hull_meV_per_atom": 0, "magnetic_order": "none"}, "notes_on_the_results": {"notes": ["No conductivity was calculated, since the Boltzmann equation needs every phonon to be real.", "There are imaginary modes at 2 of the 10 wavevectors that were calculated. The lowest calculated mode is 57i cm⁻¹ at q = (1/2, 1/2, 0). It has 76% of its kinetic energy on O and 24% on Ba. O moves furthest. So the crystal would distort at 0 K, unless zero-point motion prevents it. Heat can make such a structure stable, which harmonic phonons can't show.", "The remaining notes are on the crystal's structure and ground state.", "Learned potentials relaxed some other structures of this formula and put them higher, and DFT didn't calculate them, so one may still be lower."]}, "run_times": {"this_property": ["Our DFT code, r²SCAN single point, 9 runs (7 atoms, 256 k-points): 11 to 24 s each on 4 vCPUs (AMD EPYC), summing to 3.0 min.", "Our DFT code, r²SCAN single point, 40 runs: from 10 s (14 atoms, 128 k-points) to 27 s (28 atoms, 64 k-points) on 16 vCPUs (AMD EPYC), summing to 12 min.", "Our DFT code, r²SCAN DFPT permittivity and Born charges with their ground state (7 atoms, 147 k-points, further k-points of its own for the field's response): 18 s on 4 vCPUs (AMD EPYC).", "phonopy, phonon spectrum and thermal properties from given force constants (7 atoms): 2 s on 4 vCPUs (AMD EPYC).", "phonopy, phonon density of states from given force constants (7 atoms): 2 s on 4 vCPUs (AMD EPYC).", "Together these used 3.4 vCPU-hours."]}}